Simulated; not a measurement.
{"formula": "Hf2FeAl3", "space_group": "P6_3/mmc", "property": "plasma frequency and Fermi velocity", "method": {"name": "r²SCAN", "program": "The DFT code and BoltzTraP2 26.3.1", "known_error": "In our tests on 28 metals, its plasma frequencies missed the measured ones by 13% in the median and were mostly too high, most of all in the magnets Fe and FeSn, at 1.7 and 2.6 times the measured."}, "notes": ["BoltzTraP2 interpolated the bands from 630 irreducible k-points. The sums over the Fermi surface are at 300 K, without spin–orbit coupling. The plasma frequency is Drude's, unscreened. All electrons are taken to have one mean free path λ, which isn't calculated. Correlations that make electrons heavier are left out.", "These are the figures of the magnetic order that is given, and can change much with that order.", "The remaining notes are on the crystal's structure and ground state.", "r²SCAN can give a metal moments that are too large, or that the real one lacks, and can choose the wrong order."], "caution": "The crystal's structure or ground state is in some doubt; see the notes after the results.", "structure": {"cell": {"a": 5.204, "c": 8.403}, "sites": [["Hf", "4f", "1/3", "2/3", 0.059], ["Fe", "2a", 0, 0, 0], ["Al", "6h", 0.8332, 0.6664, 0.25]], "relaxed_in": "r²SCAN", "starting_structure": "a calculated one from the Alexandria database"}, "values": {"plasma_frequency_eV": 2.46, "rms_fermi_velocity_1e5_m_per_s": 2.69, "resistivity_times_mean_free_path_1e-16_ohm_m2": 23.3, "lowest_plasma_frequency_eV": 1.87, "highest_plasma_frequency_eV": 3.34, "resistivity_times_mean_free_path_along_best_axis_1e-16_ohm_m2": 12.9, "resistivity_times_mean_free_path_along_worst_axis_1e-16_ohm_m2": 39.1}, "ground_state": {"method": "r²SCAN", "program": "dft", "energy_above_hull_meV_per_atom": 0, "magnetic_order": "antiferromagnetic"}, "notes_on_the_results": {"notes": ["The plasma frequency is 1.87 eV in the ab plane and 3.34 along c, with a root mean square of 2.46. On their own k-mesh, these sums have 0.53 states per eV and atom at the Fermi level.", "The resistivity times λ is 39.1 × 10⁻¹⁶ Ω m² in the ab plane and 12.9 along c, with a harmonic mean of 23.3.", "The remaining notes are on the crystal's structure and ground state.", "A non-collinear magnetic order, of which none was calculated, is likely to be lower.", "In its magnetic order, a distortion shifts atoms by up to 0.01 Å, which is averaged out in the structure that is given."]}, "run_times": {"this_property": ["r²SCAN single point with band energies, 8 runs (24 atoms, 224 k-points, spin-polarised): from 31 s (bands at 48 k-points) to 3.4 min (bands at 320 k-points) on 16 vCPUs (AMD EPYC), summing to 14 min.", "BoltzTraP2, band interpolation and Boltzmann transport, 4 runs (24 atoms, 24 bands): from 4 s (48 irreducible k-points) to 7 s (630 irreducible k-points) on 4 vCPUs (Intel Xeon), summing to 21 s.", "Together these used 3.9 vCPU-hours."]}}